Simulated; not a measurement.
{"formula": "AlN", "space_group": "P6_3mc", "property": "point defect", "of": {"defect": "Au on Al's site"}, "method": {"name": "r²SCAN supercell at one k-point, searched from several starting structures in PBEsol, corrected for its size, and set against HSE06's band edges, with the energies of the states that are stable or nearly so from a larger supercell of 156 atoms", "program": "VASP 6.6.1, with our DFT code for the band edges and the permittivity, and pydefect 0.10.1 for the correction", "known_error": "Twenty-nine levels of Ti to Cu, nearly all in tetrahedral semiconductors, were 0.2 eV from measured ones on average, but both in gaps of over 3.5 eV were 0.8 too high; formation energies were 0.5 eV off for Schottky and Frenkel pairs, nearly all in halides, and a like calculation of neutral oxygen vacancies was 0.8 eV off; those tests had no larger supercell and no 4d or 5d guest."}, "notes": ["Charges from +4 to −4 were calculated, in a supercell of 64 atoms whose images lie 9.6 Å apart. There, at one mean-value k-point, away from Γ, VASP relaxed 40 defect structures with PBEsol, and then, with r²SCAN, the best at each charge that the defect held. A relaxation stops, often at its first step in the second functional, once it is predicted to gain under 4 meV more in the first or 8 meV in the second, and that gain is counted. One that runs out of steps may have up to 50 meV left. The size correction (after Kumagai and Oba) uses a static permittivity of 7.7 to 9.1 by axis.", "Where Au has a partly filled d or f shell, its levels are less sure, since r²SCAN misplaces such a shell.", "N₂ is taken as no richer than at 1000 K and 1 bar, and all else is at 0 K.", "Spin–orbit coupling is left out, though it is strong in the 5d shell of Au, so any level or spin that involves that shell is less sure.", "The remaining notes are on the crystal's structure and ground state.", "The gap in r²SCAN is typically 20 to 30% too narrow, by our tests."], "caution": "Some of these results are doubtful; see the notes after them.", "values": {"host_band_gap_eV": 5.6, "stable_charges": [2, 1, 0, -1, -2], "transition_levels": [{"charges": "+2/+1", "above_valence_band_eV": 0.32, "below_conduction_band_eV": 5.28}, {"charges": "+1/0", "above_valence_band_eV": 1.44, "below_conduction_band_eV": 4.16}, {"charges": "0/-1", "above_valence_band_eV": 2.22, "below_conduction_band_eV": 3.38}, {"charges": "-1/-2", "above_valence_band_eV": 2.99, "below_conduction_band_eV": 2.61}], "formation_energy_with_fermi_level_at_valence_band_top_eV": {"+3": 5.3, "+2": 4.7, "+1": 5.02, "0": 6.46, "-1": 8.68, "-2": 11.67, "-3": 18.0, "-4": 23.8}, "formation_energy_with_fermi_level_in_mid_gap_eV": 5.88, "growth_for_these_energies": {"favours_the_defect": "most", "chemical_potentials_from_elements_at_0_K_eV": {"Au": 0.0, "Al": -2.23}, "in_equilibrium_with": ["elemental Au", "N₂ gas at 1000 K and 1 bar"]}, "unpaired_electrons": {"+2": 2, "+1": 3, "0": 2, "-1": 1, "-2": 0}, "capture_of_a_carrier": {"charge_before": -2, "captures": "hole", "zero_phonon_line_eV": 2.99, "relaxation_energy_eV": 0.55, "mean_phonon_energy_meV": 70, "huang_rhys_factor": null, "classical_barrier_to_nonradiative_capture_eV": 2.7, "emission_peak_if_radiative_eV": 2.44, "emission_width_at_300_K_eV": 0.49}}, "structure": {"cell": {"a": 3.107, "c": 4.979}, "sites": [["Al", "2b", "1/3", "2/3", 0], ["N", "2b", "1/3", "2/3", 0.3816]], "relaxed_in": "r²SCAN", "starting_structure": "a measured one from the Crystallography Open Database"}, "ground_state": {"method": "r²SCAN", "program": "our DFT code", "energy_above_hull_meV_per_atom": 0, "magnetic_order": "none"}, "notes_on_the_results": {"notes": ["Aligned by the mean electrostatic potential, HSE06's valence-band top lies 0.67 eV below r²SCAN's, and its conduction-band bottom 0.02 eV above r²SCAN's, whose gap is 4.91 eV with the supercell's settings. Unless it is said below, a deep level stays put while those edges move, so its depth changes by that edge's shift.", "With r²SCAN, VASP also relaxed the states that are stable or nearly so in a larger supercell, of 156 atoms whose images lie 12.3 Å apart, and corrected them likewise. That changed their energies by −0.09 eV at +2, −0.02 eV at +1, +0.02 eV at 0, −0.01 eV at −1 and 0.00 eV at −2. The results include those changes, while the structures, the relaxation that follows a capture and any other state's energy are the first cell's. Counting from the valence-band top, the first cell alone gave (+2/+1) at 0.25 eV; (+1/0) at 1.40 eV; (0/−1) at 2.26 eV; (−1/−2) at 2.98 eV.", "At a charge of 0, with two unpaired electrons and 68% of the atoms' spin on one Au and two N, it has 4 N at 2.12 to 2.19 Å, where Al had 4 N at 1.89 Å. At a charge of −1, with one unpaired electron and 69% of the atoms' spin on one Au and one N, it has 4 N at 2.17 to 2.25 Å, where Al had 4 N at 1.89 Å. At a charge of +1, with three unpaired electrons and 74% of the atoms' spin on one Au and three N, it has 4 N at 2.13 Å, where Al had 4 N at 1.89 Å. At a charge of +2, with two unpaired electrons and 82% of the atoms' spin on one Au and three N, it has 4 N at 2.06 to 2.10 Å, where Al had 4 N at 1.89 Å. At a charge of −2, it has 4 N at 2.21 to 2.31 Å, where Al had 4 N at 1.89 Å.", "At a charge of −2 the defect can capture a hole from the valence-band top, which frees 2.99 eV. The atoms then move, by 3.2 amu^½ Å in mass-weighted distance, and give 0.55 eV to phonons, so the emission peaks at 2.44 eV. Of that relaxation, 0.24 eV is the correction for the cell's size, mostly for the ions' polarisation beyond it. The motion and its forces are only those within the cell. By the forces that set off that motion, the phonons' mean energy is 70 meV, and so the Huang–Rhys factor is 7.9. That makes the band 0.46 eV wide at half its height in the cold, and 0.49 eV at 300 K. The two states' parabolas cross 2.7 eV up, which is the classical barrier to capture without light. Any error in HSE06's gap passes into these energies. Stiff modes rule the phonons' mean energy, and far softer ones the atoms' motion, so that Huang–Rhys factor can't be trusted. This isn't the light of a transition within Au's own d or f shells, which wasn't calculated. In our tests in GaN, this method's emission peaks were 0.15 to 0.9 eV too low.", "These numbers aren't settled, and are only for information. With the Fermi level at the valence-band top, the formation energy came out at 6.38 eV at a charge of +4.", "At a charge of +3, where it isn't stable, the last carriers may be the band's own, which only so small a cell holds near the defect. The size correction reaches 2.8 eV in the first supercell, so the energy at a charge of +3, −3 and −4 is less sure. The level (+2/+1) lies inside r²SCAN's own valence band, and would leave the gap if it moved with that edge to HSE06's. Each charge's spin was chosen at a k-point that splits degenerate levels, and in PBEsol unless another came close there, so a higher one may be the true one. An electron that might trap itself beside it wasn't sought. Only the nearest neighbours are listed, so longer bonds may be left out. HSE06 often makes so wide a gap too narrow, by a few tenths of an eV or, in the widest, by over 2 eV, so levels may lie further from one edge or both than is given, and one just inside the true gap may be missed. The edges' error also passes into the formation energies of charged states, and of those with a shallow or localised carrier.", "The functionals r²SCAN, HSE06 and DD-RSH-CAM agree that this defect can turn positive (a donor level) or negative (an acceptor level), but not on its charges: in r²SCAN and DD-RSH-CAM it is stable at a charge of +2, +1, 0, −1 and −2; in HSE06 at +1, 0, −1 and −2. A level counts here however deep it is, and needn't dope the crystal. Of the levels that can be compared, (+1/0) differs most: r²SCAN, HSE06 and DD-RSH-CAM put it 26%, 21% and 28% of the way up their gaps, and differ by 7% of the gap. These results aren't independent: each hybrid starts from r²SCAN's structures and spins and tries no other charge, and r²SCAN takes HSE06's band edges.", "Across a series of dopants on Al's site in this crystal, r²SCAN, HSE06 and DD-RSH-CAM mostly agree on the trend of the levels that all three give as values. Among 11 dopants, 52 pairs of those levels have the same charges and lie at least 5% of the gap apart in some functional, and all three put 49 of these pairs in the same order. That leaves out any level that one of them doesn't settle, on which they may agree less. On whether a dopant can turn positive, negative, both or neither anywhere in the gap, they agree for 10 of the 13 whose stable charges all three give.", "The remaining notes are on the crystal's structure and ground state.", "Only estimates put some other structures of this formula higher, so one may still be lower. They rest partly on a stored DFT result in our DFT code's r²SCAN, and partly on structures that a learned potential relaxed, and DFT didn't."]}, "run_times": {"this_property": ["Our DFT code, r²SCAN single point (4 atoms, 320 k-points): 4 s on 4 vCPUs (AMD EPYC).", "Our DFT code, HSE06 single point (4 atoms, 144 k-points): 3 s on 16 vCPUs (AMD EPYC).", "Our DFT code, r²SCAN single point with band energies (4 atoms, 600 k-points, bands at 4 k-points): 4 s on 4 vCPUs (AMD EPYC).", "Our DFT code, r²SCAN DFPT Γ-point phonons, permittivity and Born charges with their ground state (4 atoms, 320 k-points, further k-points of its own for the field's response): 8 s on 4 vCPUs (Intel Xeon).", "pydefect, finite-size charge corrections, 49 runs: 1 to 3 s each on 4 vCPUs (AMD EPYC), summing to 1.9 min.", "Its runs, timed or not, include those on the perfect crystal, and any on an element, but not those behind its hull of competing phases."]}}